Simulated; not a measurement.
{"material": "amorphous Sb₃₈Ge₇Te₅₅", "family": "selector and phase-change alloys", "design": {"base": "Te", "second": "Sb", "second_percent": 38, "third": "Ge", "third_percent": 7, "fourth": null, "fourth_percent": 0}, "nominal_atomic_percent": {"Ge": 7.0, "Sb": 38.0, "Te": 55.0}, "method": "A learned potential (a NEP) cooled 6 melts of about 100 atoms (starting temperature 1200 K) at 2.1 to 6.3 K/ps, under 0.3 GPa, and another, PET-MAD, annealed them. r²SCAN+rVV10 then relaxed each glass's atoms and volume at 0 K. The melts were cooled under a load, which was chosen to bring six trial glasses near their measured densities. So fast a quench leaves more disorder than a real glass has, and the composition may really crystallise or unmix. VASP then calculated the cells in r²SCAN+rVV10 at one k-point, without spin. A cell counts as relaxed if no force is over 0.15 eV/Å. A learned potential proposes how the ions follow a strain or a field, and directions in which it slides are pinned. That can leave one cell's modulus a fifth too high. The moduli are Voigt's averages, an upper bound. Neighbours are counted within 0.4 Å of the sum of their covalent radii but not across four-membered rings, and their means are over the atoms. The mean bond length averages each kind of bond's median. The formation energy is from the elements' crystals and molecules, whose runs had their own cutoff and k-meshes, with no correction. The electrons' responses are plain r²SCAN's. The spectrum is of independent electrons on a finer mesh, with the empty bands raised by HSE06's shift. Tauc's line is fitted where α is 100,000 to 400,000 per cm. The index is at 1550 nm, from that spectrum alone. The index leaves out the defects' absorption, below the Tauc gap or under 0.25 eV in r²SCAN. A nearly gapless cell's index can be a fifth from the others'.", "check_against_measurements": {"summary": "Against measurements on chalcogenide films and glasses, this method's mean error, and its root-mean-square error in a change, were: density 3% low and 4% (32 cases, and 1 with no value); Young's modulus 14% low and 20% (32 cases); index 7% high and 11% (18 cases); dielectric constant κ 4% high and 24% (8 cases, and 2 with no value); Tauc gap 22% low and 29% (27 cases). Over amorphous materials of all sorts, they were 1% high and 2% for 50 bond lengths, and 1% high and 13% for 53 coordination numbers. Between like materials the Tauc gap did no better than predicting no change. There were too few cases to judge dielectric constant κ. No formation energy or thermal conductivity was compared.", "properties": {"density": {"bar": "met", "least_change_taken_as_resolved": "10%"}, "Young's modulus": {"bar": "missed, with an error in a change of 20%, against a bar of 13% and 44% for predicting no change", "least_change_taken_as_resolved": "22%"}, "refractive index": {"bar": "missed, with an error in a change of 11%, against a bar of 3.5% and 22% for predicting no change", "least_change_taken_as_resolved": "13%"}, "mean bond length": {"bar": "missed, with an error in a change of 2.7% among films, against a bar of 2% and 22% for predicting no change", "least_change_taken_as_resolved": "4%"}, "mean coordination number": {"bar": "missed, with an error in a change of 13% (15% among films), against a bar of 10% and 69% for predicting no change", "least_change_taken_as_resolved": "17%"}}, "failed": {"Tauc gap, between like materials": "an error in a change of 29%, against a bar of 9% and 24% for predicting no change"}}, "remarks": ["Tauc's line is fitted to the cells' mean r²SCAN spectrum of independent electrons, raised by that much, where α is 100,000 to 400,000 cm⁻¹."], "density_g_per_cm3": {"mean": 5.856, "standard_error": 0.034, "cells": 4}, "youngs_modulus_gpa": {"mean": 22.951, "standard_error": 1.47, "cells": 4}, "refractive_index": {"mean": 5.161, "standard_error": 0.178, "cells": 3}, "static_dielectric_constant": {"mean": 50.848, "standard_error": 8.831, "cells": 3}, "tauc_gap_ev": {"mean": 0.617, "standard_error": 0.066, "cells": 3}, "mean_coordination": {"mean": 2.72, "standard_error": 0.029, "cells": 4}, "mean_bond_length_angstrom": {"mean": 2.871, "standard_error": 0.004, "cells": 4}, "formation_energy_ev_per_atom": {"mean": 0.019, "standard_error": 0.003, "cells": 4}, "reuss_lower_bound_on_youngs_modulus_gpa": 19.397, "neighbours": {"Ge": {"Ge": {"number": 0.071, "median_distance_angstrom": 2.548}, "Sb": {"number": 0.5, "median_distance_angstrom": 2.71}, "Te": {"number": 2.857, "median_distance_angstrom": 2.737}}, "Sb": {"Ge": {"number": 0.092, "median_distance_angstrom": 2.71}, "Sb": {"number": 0.618, "median_distance_angstrom": 2.938}, "Te": {"number": 2.566, "median_distance_angstrom": 2.898}}, "Te": {"Ge": {"number": 0.364, "median_distance_angstrom": 2.737}, "Sb": {"number": 1.773, "median_distance_angstrom": 2.898}, "Te": {"number": 0.109, "median_distance_angstrom": 2.843}}}, "spectrum": {"note": "Near and below the gap it includes the defect states that so fast a quench leaves.", "photon_energy_ev": [0.1, 0.6, 1.1, 1.6, 2.1, 2.6, 3.1, 3.6], "epsilon_2": [0.0, 1.432, 10.549, 19.679, 24.102, 23.744, 19.973, 15.686]}, "notes_on_the_results": {"remarks": ["4 of the 6 melts showed Bragg peaks at first, and ended amorphous only when cooled again, faster.", "2 of the 6 melts ended with crystallites or stacked layers, and are left out.", "HSE06's highest filled and lowest empty levels at Γ, which may be a defect's, lie 0.83, 0.80, 0.93 eV apart in the cells. It puts the six levels on each side of the gap 0.26 eV further apart, on average, than r²SCAN does.", "The cells' own indices are 5.384, 5.291, 4.801, and those cells' mean density is 5.849 g/cm³.", "These cells' mean spectrum absorbs at the index's wavelength (α is about 30,000 cm⁻¹), so that figure is the real part."]}, "run_times": ["melt and quench on a learned NEP in LAMMPS, and an anneal on PET-MAD-S 1.6, 6 runs (100 atoms): 843 to 2,086 s each on 4 vCPUs (AMD EPYC, Intel Xeon).", "r²SCAN+rVV10 relaxation in VASP, 4 runs (100 atoms): 835 to 1,449 s each on 16 vCPUs (AMD EPYC, Intel Xeon).", "r²SCAN response to a field in VASP, 3 runs (100 atoms): 2,217 to 10,781 s each on 16 vCPUs (AMD EPYC, Intel Xeon).", "r²SCAN+rVV10 force constants in VASP, 3 runs (100 atoms): 625 to 1,334 s each on 16 vCPUs (AMD EPYC, Intel Xeon).", "r²SCAN+rVV10 elastic constants in VASP, 4 runs (100 atoms): 1,023 to 2,519 s each on 16 vCPUs (AMD EPYC, Intel Xeon).", "HSE06 levels in VASP, 3 runs (100 atoms): 246 to 938 s each on 16 vCPUs (AMD EPYC).", "r²SCAN optical spectrum in VASP, 3 runs (100 atoms): 388 to 1,490 s each on 16 vCPUs (AMD EPYC, Intel Xeon)."]}